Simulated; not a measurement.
{"formula": "Bi2GeS4", "space_group": "R-3m", "property": "vacancy", "of": {"defect": "S vacancy", "site": ["S", "6c", 0, 0, 0.1294], "charge": 0}, "method": {"name": "r²SCAN+rVV10 supercell, relaxed in a fixed cell", "program": "dft", "known_error": "In 25 pure metals the vacancy's energy was 0.3 eV from the measured one on average and up to 1.1 eV off, and five vacancies other than O's in compounds with a gap were 0.2 to 1.1 eV too low; no alloy or metallic compound was checked, and of magnetic compounds only two oxides, whose O vacancies were 0.3 and 0.9 eV too high."}, "notes": ["It is in a supercell of 63 atoms that repeats every 11.9 Å.", "In the compound the chemical potential of S is at most its element's, and wherever it is lower, the vacancy costs less by as much.", "Only the neutral defect was calculated, though in a crystal with a gap a charged one may cost less.", "An element's sites are numbered in the order in which the structure lists them.", "The values leave out spin–orbit coupling.", "The remaining notes are on the crystal's structure and ground state.", "The ground state's two gaps alone don't show whether spin–orbit coupling has inverted the bands.", "Without spin–orbit coupling, the gap in r²SCAN+rVV10 of a compound of Pb, Bi or Po can be far wider than the real one, as it is in PbTe and Bi₂Te₃.", "With spin–orbit coupling a gap in r²SCAN+rVV10 is usually too narrow, unless the bands are inverted, so it needn't be nearer the real one than the gap without."], "caution": "The crystal's structure or ground state is in some doubt; see the notes after the results.", "values": {"formation_energy_with_its_atom_put_in_its_element_eV": 1.58, "the_same_with_no_atom_moved_eV": 1.84, "element_as": "orthorhombic S₈ (space group Fddd)", "change_of_net_moment_muB": 0.0}, "structure": {"cell": {"a": 3.959, "c": 37.547}, "sites": [["Bi", "6c", 0, 0, 0.4238], ["Ge", "3a", 0, 0, 0], ["S", "6c", 0, 0, 0.1294], ["S", "6c", 0, 0, 0.2936]], "relaxed_in": "r²SCAN+rVV10", "starting_structure": "a calculated one, made by putting other elements into a structure from the Materials Project or the Crystallography Open Database and relaxing it with the learned potential PET-OMat"}, "ground_state": {"method": "r²SCAN+rVV10", "program": "dft", "energy_above_hull_meV_per_atom": 68, "magnetic_order": "none"}, "notes_on_the_results": {"notes": ["Of the sites that DFT relaxed, the cheapest is S1.", "Relaxing moves the nearest atoms: 3 Bi by 0.15 Å inwards.", "The crystal's gap in r²SCAN+rVV10 is 0.93 eV, and the vacancy leaves no level deep in it, and no free electrons or holes. Its filled levels lie in the valence band or near it, so any electrons that it frees lie that low, which doesn't rule out a deep donor.", "The vacancy is set against the supercell relaxed without it, which lies 0.04 eV under the undistorted crystal. A learned potential (PET-OMat) gave DFT its first guesses, and found no other low minimum by pushing the atoms around this vacancy. Also relaxed: S2, 0.14 eV higher (its largest move is Bi's 0.30 Å, its shortest new contact is Bi–Bi at 3.52 Å and its highest filled level lies about 0.2 eV above the valence band).", "The remaining notes are on the crystal's structure and ground state.", "Another structure of this formula, one built by analogy with a form of PbBi₂S₄, in space group Pnma, lies 9 meV per atom below the crystal."]}, "run_times": {"this_property": ["The learned potential PET-OMat, relaxations of a supercell with a vacancy (62 atoms, 2 defect positions): 33 s on 16 vCPUs (AMD EPYC).", "r²SCAN+rVV10 relaxation in a fixed cell, 3 runs (6 k-points): from 53 s (62 atoms, 9 steps) to 83 s (63 atoms, 11 steps) on 16 vCPUs (AMD EPYC), summing to 3.4 min.", "r²SCAN+rVV10 single point, 9 runs: from 17 s (62 atoms, 6 k-points) to 49 s (62 atoms, 6 k-points, spin-polarised) on 16 vCPUs (AMD EPYC), summing to 5.2 min.", "r²SCAN+rVV10 single point, 2 runs (7 atoms): 6 s (54 k-points) and 18 s (135 k-points) on 4 vCPUs (Intel Xeon).", "Together these used 2.5 vCPU-hours.", "Its runs, timed or not, include those on the perfect crystal, but not any shared ones behind its element's energy."]}}